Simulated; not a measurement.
{"formula": "EuGdCuO4", "space_group": "I4mm", "property": "magnetic ground state among collinear orders", "method": {"name": "r²SCAN", "program": "dft", "known_error": "On compounds whose moments are Eu's in our tests, it told rightly whether a magnet has a net moment or is an antiferromagnet in 40 of 65, gave a net moment to 25 of the 51 antiferromagnets, and gave moments to all 6 that have no magnetic order. Its competing phases and elements may have used any of our builds. Put on one zero, their energies agreed within 0.13 meV per atom in nine of ten, but about one magnetic run in fifty ended in another state."}, "notes": ["The moments are spins alone, and a site's is that within a sphere whose radius is about 0.4 of its atom's shortest bond.", "r²SCAN puts Eu's filled 4f levels too high, which narrows the gap of a compound of divalent Eu or closes it, and its volume can be 5% too small. It also binds trivalent Eu too weakly, by about 0.6 eV for each Eu atom beyond its usual error, in our test against measurement. r²SCAN binds monovalent Cu in oxides too weakly against divalent Cu and the metal, by about 0.1 eV for each Cu atom in our test against measurement. So it makes Cu₂O unstable against CuO and Cu, though the real one is stable.", "Beside the open 4f shell of trivalent Ce, Eu or Yb, the gap in r²SCAN usually opens at the 4f levels, and was 4 to 8 times too narrow in our tests on five oxides."], "caution": "Some of these results are doubtful; see the notes after them.", "structure": {"cell": {"a": 3.883, "c": 11.899}, "sites": [["Eu", "2a", 0, 0, 0], ["Gd", "2a", 0, 0, 0.2986], ["Cu", "2a", 0, 0, 0.6481], ["O", "4b", 0, 0.5, 0.1471], ["O", "4b", 0, 0.5, 0.3965]], "relaxed_in": "r²SCAN", "starting_structure": "a calculated one, made by putting other elements into a structure from the Materials Project or the Crystallography Open Database and relaxing it with the learned potential PET-OMat"}, "values": {"magnetic_order": "antiferromagnetic", "kind_of_order_is_decided_in_this_method": true, "net_moment_μB_per_formula_unit": 0.0, "site_moments_μB": {"Eu": [5.96, -5.96], "Gd": [6.84, -6.84], "Cu": [0.48, -0.48]}, "list_of_orders": [{"order": "the ground state's order (spins opposed in all of the Cu–Cu pairs at 3.88 Å, all of the Eu–Gd pairs at 3.56 Å, half at 3.64 Å and all of the Cu–Gd pairs at 4.16 Å)", "energy_meV_per_magnetic_atom": -21}, {"order": "spins opposed in all of the Cu–Cu pairs at 3.88 Å, none of the Eu–Gd pairs at 3.56 Å, half at 3.64 Å and none of the Cu–Gd pairs at 4.16 Å", "energy_meV_per_magnetic_atom": -21}, {"order": "spins opposed in all of the Cu–Cu pairs at 3.88 Å, all of the Eu–Gd pairs at 3.56 Å, half at 3.64 Å and none of the Cu–Gd pairs at 4.16 Å", "energy_meV_per_magnetic_atom": -21}, {"order": "Eu opposed to Gd (spins opposed in all of the Eu–Gd pairs at 3.56 Å and all at 3.64 Å) (no moment on Cu)", "energy_meV_per_magnetic_atom": -1.1}, {"order": "parallel spins (0.1 μB on Cu)", "energy_meV_per_magnetic_atom": 0}]}, "ground_state": {"method": "r²SCAN", "program": "dft", "energy_above_hull_meV_per_atom": 1}, "notes_on_the_results": {"notes": ["By their coarse meshes of k-points, the list's energies can be several meV off.", "Its Eu has a moment of about 6 μB, which marks it as trivalent, or nearly so. The real trivalent ion has no moment in its ground state, since its orbital moment, which is left out here, cancels its spin. r²SCAN also puts its one empty majority-spin 4f level at or just above the Fermi level, which closes any real gap or makes it far too narrow.", "Spins are opposed in all of the Eu–Gd pairs at 3.55 Å and in half at 3.64 Å. The pairs of Cu spins that O bridges at over 140° are Cu–O–Cu at 3.88 Å (179°), all opposed.", "This is the lowest state found from 17 collinear starts. The list's distances and energies, per Eu or Gd atom, are from rougher runs with fewer k-points, on the structure relaxed from parallel spins. With the two compared states relaxed and with the full k-points, this state lies 24 meV per Eu or Gd atom below parallel spins. The list leaves out further states, from −20 up."]}}